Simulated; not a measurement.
{"formula": "Eu3GdO4Cl4", "space_group": "Pmm2", "property": "relaxed structure and formation energy", "method": {"name": "r²SCAN", "program": "dft", "known_error": "On oxides and halides in our tests, it missed measured formation enthalpies by 0.07 eV per atom and volumes by 1% on average. Its competing phases and elements may have used any of our builds. Put on one zero, their energies agreed within 0.13 meV per atom in nine of ten, but about one magnetic run in fifty ended in another state."}, "notes": ["A learned potential took the relaxation's first steps, and DFT finished it. No distortion of lower symmetry was looked for, except any that an order of spins or orbitals brings, so the crystal may be unstable against one.", "The hull is built from a list of measured and predicted phases of these elements, in the same method. Most of those were relaxed by a learned potential and then loosely by DFT, which in a few left the potential's cell as it was.", "A label such as Eu1 counts that element's sites, in the structure's order.", "Our list of phases has no other structure of this formula, so none was compared.", "r²SCAN puts Eu's filled 4f levels too high, which narrows the gap of a compound of divalent Eu or closes it, and its volume can be 5% too small. It also binds trivalent Eu too weakly, by about 0.6 eV for each Eu atom beyond its usual error, in our test against measurement.", "Beside the open 4f shell of trivalent Ce, Eu or Yb, the gap in r²SCAN usually opens at the 4f levels, and was 4 to 8 times too narrow in our tests on five oxides.", "r²SCAN can choose the wrong magnetic order, or give one to a crystal that really has none."], "caution": "Some of these results are doubtful; see the notes after them.", "values": {"formation_energy_eV_per_atom": -3.014, "energy_above_hull_meV_per_atom": 1, "cohesive_energy_eV_per_atom": 5.27, "band_gap_eV": 0.08, "gap_is_direct": true, "least_direct_gap_eV": 0.08, "density_g_per_cm3": 6.4, "volume_Å3_per_atom": 17.71, "magnetic_order": "ferromagnetic", "kind_of_order_is_decided_in_this_method": false, "net_moment_μB_per_formula_unit": 25.0, "dimensions_of_bonding": 3, "is_polar": true, "nearest_neighbours_Å": {"Gd–O": 2.28, "Eu–O": 2.3, "Gd–Cl": 3.08, "Eu–Cl": 3.09}, "neighbours": {"Eu1 and Eu2": "4 O at 2.30 to 2.31 Å and 5 Cl at 3.09 to 3.16 Å [1 more Cl at 3.72 to 3.73 Å]", "Gd": "4 O at 2.28 Å and 5 Cl (4 at 3.08 and 1 at 3.18 Å) [1 more Cl at 3.70 Å]", "O1": "4 Eu at 2.30 Å", "O2": "2 Gd at 2.28 Å and 2 Eu at 2.31 Å", "O3": "1 Gd at 2.28 Å and 3 Eu at 2.30 Å", "Cl1": "5 Eu (4 at 3.09 and 1 at 3.15 Å)", "Cl2": "4 Eu at 3.09 Å and 1 Gd at 3.18 Å", "Cl3": "2 Gd at 3.08 Å and 3 Eu (2 at 3.09 and 1 at 3.16 Å)"}, "shortest_distances_of_other_pairs_Å": {"Eu–Gd": 3.65, "Eu–Eu": 3.66, "Gd–Gd": 3.93}, "lowest_mixture_of_other_formulas": [{"formula": "EuOCl", "space_group": "P4/nmm", "share_of_atoms": 0.667, "formation_energy_eV_per_atom": -2.894, "structure_is_from": "the Materials Project"}, {"formula": "EuGd3O4Cl4", "space_group": "Amm2", "share_of_atoms": 0.333, "formation_energy_eV_per_atom": -3.256, "structure_is_by_analogy": true}], "energy_above_that_mixture_meV_per_atom": 1}, "structure": {"cell": {"a": 3.93, "b": 7.859, "c": 6.88}, "sites": [["Eu", "1a", 0, 0, 0], ["Eu", "2h", 0.5, 0.2498, 0.3474], ["Gd", "1b", 0, 0.5, 0.0042], ["O", "1c", 0.5, 0, 0.1739], ["O", "1d", 0.5, 0.5, 0.1717], ["O", "2g", 0, 0.2502, 0.1729], ["Cl", "1a", 0, 0, 0.5426], ["Cl", "1b", 0, 0.5, 0.5421], ["Cl", "2h", 0.5, 0.2523, 0.8069]], "relaxed_in": "r²SCAN", "before_relaxation": {"source": "a guess, made by putting other elements into another crystal's structure, and relaxing or resizing it with learned potentials", "space_group": "Pmm2", "cell": {"a": 3.913, "b": 7.835, "c": 6.936}, "sites": [["Eu", "1a", 0, 0, 0], ["Eu", "2h", 0.5, 0.2504, 0.3477], ["Gd", "1b", 0, 0.5, 0.0043], ["O", "1c", 0.5, 0, 0.1739], ["O", "1d", 0.5, 0.5, 0.1712], ["O", "2g", 0, 0.2516, 0.1727], ["Cl", "1a", 0, 0, 0.5419], ["Cl", "1b", 0, 0.5, 0.5398], ["Cl", "2h", 0.5, 0.2527, 0.8061]]}}, "notes_on_the_results": {"notes": ["Through its 4 O and 5 Cl, Eu1 shares faces with 2 Eu and 2 Gd, edges with 8 Eu, and corners with 4 Gd. Through its 4 O and 5 Cl, Eu2 shares faces with 4 Eu, edges with 4 Eu and 4 Gd, and corners with 4 Eu. Through its 4 O and 5 Cl, Gd shares faces with 2 Eu and 2 Gd, edges with 8 Eu, and corners with 4 Eu.", "The formation energy is relative to distorted bcc Eu (antiferromagnetic in r²SCAN), ferromagnetic hcp Gd, O₂ molecules and Cl₂ molecules.", "The relaxed crystal is itself among the listed phases, one built by analogy with a form of La₃GdO₄Cl₄.", "Its Eu has a moment of about 6 μB, which marks it as trivalent, or nearly so. The real trivalent ion has no moment in its ground state, since its orbital moment, which is left out here, cancels its spin. r²SCAN also puts its one empty majority-spin 4f level at or just above the Fermi level, which closes any real gap or makes it far too narrow.", "The magnetic order is undecided, since the lowest states are too close to rank with confidence.", "The band gap is direct, at the zone-boundary point k = (0, 0, 0.5). Both edges of the gap belong to the majority spin. Here k is in the reciprocal axes of the conventional cell."]}, "run_times": {"relaxation_and_ground_state": ["The learned potential PET-OMat, first guess at the structure, which DFT may not use (12 atoms): 9 s on 4 vCPUs (AMD EPYC).", "r²SCAN single point, 8 runs (12 atoms, spin-polarised): from 36 s (54 k-points) to 56 s (192 k-points, light settings) on 4 vCPUs (Intel Xeon), summing to 6.1 min.", "r²SCAN single point, 22 runs (spin-polarised): from 15 s (12 atoms, 144 k-points, light settings) to 1.9 min (24 atoms, 96 k-points, light settings) on 16 vCPUs (Intel Xeon), summing to 20 min.", "r²SCAN relaxation (12 atoms, 168 k-points, spin-polarised, 6 steps): 33 s on 16 vCPUs (Intel Xeon).", "r²SCAN single point (24 atoms, 72 k-points, spin-polarised, light settings): 1.7 min on 16 vCPUs (Intel Xeon).", "r²SCAN single point with band energies, 2 runs (12 atoms, 480 k-points, spin-polarised): 61 s (bands at 24 k-points) and 76 s (bands at 210 k-points) on 16 vCPUs (Intel Xeon).", "Together these used 6.8 vCPU-hours."]}}